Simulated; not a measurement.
{"formula": "Fe2O(CO3)2", "space_group": "C2/c", "property": "magnetic ground state among collinear orders", "method": {"name": "r²SCAN+U+rVV10 (U = 2.5 eV on Fe)", "program": "dft", "known_error": "On oxides and halides with a U in our tests, it told rightly whether a magnet has a net moment or is an antiferromagnet in 158 of 184, missed measured ordered moments by 0.3 μB on average, and gave an order to 10 of 11 that really have none. Its competing phases and elements may have used any of our builds. Put on one zero, their energies agreed within 0.13 meV per atom in nine of ten, but about one magnetic run in fifty ended in another state."}, "notes": ["The moments are spins alone, and a site's is that within a sphere whose radius is about 0.4 of its atom's shortest bond.", "A label such as O2 counts that element's sites, in the structure's order.", "In our tests on oxides, the gap in r²SCAN with a U missed measured ones by 0.5 eV on average, and was about as often too wide as too narrow."], "caution": "Some of these results are doubtful; see the notes after them.", "values": {"magnetic_order": "antiferromagnetic", "kind_of_order_is_decided_in_this_method": true, "net_moment_μB_per_formula_unit": 0.0, "site_moments_μB": {"Fe": [3.68, -3.68], "O2": [0.05, -0.05], "O3": [0.07, -0.07], "O4": [0.07, -0.07]}, "list_of_orders": [{"order": "spins opposed in none of the Fe–Fe pairs at 3.42 Å, all at 3.46 Å and all at 4.55 Å", "energy_meV_per_magnetic_atom": -168}, {"order": "spins opposed in none of the Fe–Fe pairs at 3.42 Å, all at 3.46 Å and half at 4.55 Å", "energy_meV_per_magnetic_atom": -168}, {"order": "spins opposed in half of the Fe–Fe pairs at 3.42 Å, all at 3.46 Å and all at 4.55 Å", "energy_meV_per_magnetic_atom": -168}, {"order": "the ground state's order (spins opposed in all of the Fe–Fe pairs at 3.42 Å, all at 3.46 Å and all at 4.55 Å)", "energy_meV_per_magnetic_atom": -167}, {"order": "parallel spins", "energy_meV_per_magnetic_atom": 0}]}, "structure": {"cell": {"a": 4.856, "b": 8.625, "c": 12.906, "beta": 92.19}, "sites": [["Fe", "8f", -0.0499, 0.0861, 0.1179], ["C", "8f", 0.0664, 0.2387, 0.9052], ["O", "4e", 0, 0.0315, 0.25], ["O", "8f", 0.0607, 0.1175, 0.5592], ["O", "8f", 0.0593, 0.365, 0.6124], ["O", "8f", 0.1759, 0.2731, 0.1093]], "relaxed_in": "r²SCAN+U+rVV10 (U = 2.5 eV on Fe)", "starting_structure": "a calculated one from the Materials Project"}, "ground_state": {"method": "r²SCAN+U+rVV10", "program": "dft", "energy_above_hull_meV_per_atom": 85}, "notes_on_the_results": {"notes": ["By their coarse meshes of k-points, the list's energies can be several meV off.", "The crystal's relaxation moved far from the starting structure.", "The crystal's strongest bonds, judged by their lengths, formed layers before its relaxation, and now form a three-dimensional network.", "Spins are opposed in all of the Fe–Fe pairs at 3.43 Å and in all at 4.54 Å. The spins form alternating (001) layers, 3.0 to 3.4 Å apart. The pairs that O bridges at over 140° are Fe–O–Fe at 3.43 Å (149°), all opposed.", "This is the lowest state found from 18 collinear starts. The list's distances and energies, per Fe, are from rougher runs with fewer k-points, on the structure relaxed from parallel spins. With the two compared states relaxed and with the full k-points, this state lies 181 meV per Fe below parallel spins. The order that is lowest in the list has no final run to set against this one, so the pattern of the opposed spins is in doubt. The list leaves out further states, from −165 up.", "By our own fit to the orders' energies, the couplings compete. So a non-collinear order, which this search leaves out, is likely to be lower."]}}